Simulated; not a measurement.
{"formula": "Sb2Se3", "space_group": "Pnma", "property": "sound speeds, the Debye temperature, and rough estimates of the thermal conductivity", "method": {"name": "Christoffel's equation for sound, starting from the crystal as relaxed in LAK", "program": "VASP 6.6.1", "run_in": "LAK", "by_quantity": ["Debye temperature, longitudinal speed of sound, transverse speed of sound: LAK, from the elastic constants"], "in_general": "The elastic constants, from strained cells in the ground state's own method, give the speeds and the Debye temperature. Cahill's model gives the conductivity of a glass, and Slack's formula a rough one for the crystal, with no scattering calculated and the anharmonicity guessed from Poisson's ratio. In our test on 51 measured crystals, with r²SCAN's elastic constants, Slack's was typically off by a factor of 2.6, either way. The ground state's own program gives the stresses. Our own scripts fit the elastic constants to them, and apply the published formulas."}, "caution": "Some of these results are doubtful; see the notes after them.", "structure": {"cell": {"a": 12.572, "b": 4.059, "c": 12.531}, "sites": [["Sb", "4c", 0.0449, 0.25, 0.1742], ["Sb", "4c", 0.3637, 0.25, 0.9628], ["Se", "4c", 0.0555, 0.25, 0.6173], ["Se", "4c", 0.2031, 0.25, 0.3134], ["Se", "4c", 0.3707, 0.25, 0.5622]], "relaxed_in": "LAK", "starting_structure": "a measured one from the Crystallography Open Database"}, "values": {"longitudinal_sound_speed_of_a_polycrystal_in_km/s": 2.45, "shear_sound_speed_of_a_polycrystal_in_km/s": 1.28, "Debye_mean_of_the_sound_speeds_in_km/s": 1.3, "highest_sound_speed_in_any_direction_in_km/s": 3.89, "lowest_sound_speed_in_any_direction_in_km/s": 0.63, "acoustic_impedance_of_a_polycrystal_in_MRayl": 12.2, "Debye_temperature_from_the_elastic_constants_in_K": 122, "least_lattice_thermal_conductivity_at_300_K_by_Cahill's_model_in_W/(m_K)": 0.27, "lattice_thermal_conductivity_at_300_K_by_Slack's_formula_in_W/(m_K)": 0.2}, "notes_on_the_results": {"notes": ["Sound, from the elastic constants by VASP's LAK: in a polycrystal 2.45 km/s lengthwise and 1.28 in shear, from a bulk modulus of 19.1 GPa, a shear modulus of 8.1 GPa and a density of 4.99 g/cm³. Its acoustic impedance is 12.2 MRayl.", "The three waves' speeds in km/s are 2.03, 1.22 and 0.63 along a; 3.89, 1.93 and 0.63 along b; 2.16, 1.93 and 1.22 along c. Over all directions they range from 0.63 to 3.89.", "Debye temperature: 122 K, from a mean speed of 1.30 km/s, which is over the single crystal's directions and weights the slowest waves most.", "Cahill's model gives 0.27 W/(m K) at 300 K for the conductivity that its lattice would have as a glass, which is roughly the least that it could have.", "Slack's formula gives 0.22 W/(m K) at 300 K, for 20 atoms in the primitive cell and a Grüneisen parameter of 1.86, which is only guessed from Poisson's ratio, 0.31. No scattering of phonons was calculated. That is under the value for a glass, so one of the two estimates has failed here.", "Its strongest bonds join up in one direction at most, so the forces between its chains, molecules, ions or lone atoms set most of its speeds. Vibrations, which are left out, would soften those forces. LAK has no long-range dispersion forces, so any speed that rests on contacts between neutral layers, chains or molecules is unsure."], "on_the_method": {"caveats": ["Its strongest bonds join up in one direction at most, so the forces between its chains, molecules, ions or lone atoms set most of its speeds. Vibrations, which are left out, would soften those forces. LAK has no long-range dispersion forces, so any speed that rests on contacts between neutral layers, chains or molecules is unsure."]}}, "run_times": {"this_calculation": ["The learned potential PET-OMat, finite-difference Hessian to precondition DFT's relaxation, 7 runs (20 atoms): 10 to 12 s each on 4 vCPUs (AMD EPYC), summing to 80 s.", "VASP, LAK relaxation in a fixed cell for the elastic constants, 7 runs (20 atoms, 32 k-points): from 38 min (10 steps) to 94 min (17 steps) on 16 vCPUs, summing to 7.4 h.", "Together these used 118 vCPU-hours."]}}